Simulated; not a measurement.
{"formula": "Sr2Cu5Al5", "space_group": "Pmmm", "property": "Bader charges", "method": {"name": "r²SCAN, with Bader's analysis of the density", "program": "our DFT code", "known_error": "In our tests on over 100 crystals, our DFT code's and VASP's mean charges of an element differed by 0.01 e in the median, and by about 0.3 e at most, in perchlorates, where our DFT code's match a calculation with all the electrons."}, "notes": ["Sites are numbered by element in the order of the structure's list, and are given only where an element's atoms differ by 0.05 e or more.", "A Bader charge is not an oxidation state: in a salt it's usually smaller, and in an alloy it also counts how the atoms share the space.", "Our own script averages the atoms' charges, and gives any maximum of the density on a bond between two like atoms of a non-metal or metalloid to those atoms.", "Electrons between the atoms, as in an electride, count as an atom's unless the density has a maximum there."], "structure": {"cell": {"a": 4.115, "b": 5.442, "c": 9.38}, "sites": [["Sr", "1a", 0, 0, 0], ["Sr", "1g", 0, 0.5, 0.5], ["Cu", "1d", 0.5, 0, 0.5], ["Cu", "2q", 0, 0, 0.3385], ["Cu", "2r", 0, 0.5, 0.1684], ["Al", "1f", 0.5, 0.5, 0], ["Al", "4v", 0.5, 0.249, 0.2579]], "relaxed_in": "r²SCAN", "starting_structure": "a calculated one from the Alexandria database"}, "values": {"mean_charges_e": {"Sr": 1.3, "Cu": -1.06, "Al": 0.54}, "charges_of_unlike_sites_e": {"Cu1": -0.72, "Cu2": -0.95, "Cu3": -1.34, "Al1": 0.42, "Al2": 0.57}, "mean_basin_volumes_Å3": {"Sr": 17.8, "Cu": 19.4, "Al": 15.5}}, "ground_state": {"method": "r²SCAN", "program": "our DFT code", "energy_above_hull_meV_per_atom": 48, "magnetic_order": "none"}, "run_times": {"this_property": ["Our DFT code, r²SCAN single point with Bader charges (12 atoms, 432 k-points): 24 s on 16 vCPUs (Intel Xeon)."]}}